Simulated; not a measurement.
{"formula": "CdHCl", "space_group": "P2_1/c", "property": "spin–orbit splittings at the band edges", "method": {"name": "r²SCAN with spin–orbit coupling", "program": "dft", "known_error": "In our tests on 11 semiconductors with no atom heavier than tellurium, r²SCAN's split-off energies were typically 5% under the measured ones (in Carrier and Wei, arXiv:cond-mat/0403409), while its gaps are usually too narrow, and its spin splittings have had only one test against measurement (Sakano et al., arXiv:1205.3005)."}, "notes": ["The bands, and so the gap, were made self-consistent with spin–orbit coupling, with no atom moved.", "The crystal has an inversion, which with time reversal keeps every level twofold, so no band's spins are split.", "Coordinates of k are in the reciprocal axes of the conventional cell.", "The remaining notes are on the crystal's structure and ground state.", "The gap in r²SCAN is typically 20 to 30% too narrow, by our tests."], "structure": {"cell": {"a": 4.103, "b": 10.786, "c": 7.003, "beta": 125.87}, "sites": [["Cd", "4e", 0.015, 0.1226, 0.0168], ["H", "4e", 0.0773, 0.5136, 0.9943], ["Cl", "4e", 0.4802, 0.2225, 0.48]], "relaxed_in": "r²SCAN", "starting_structure": "a calculated one from the Alexandria database"}, "values": {"r²SCAN_gap_without_the_coupling_eV": 2.07, "r²SCAN_gap_with_the_coupling_eV": 2.07, "valence_top_at": "near k = (0.29, 0, −0.29)", "conduction_bottom_at": "Γ", "valence_spin_splitting_meV": 0, "valence_spin_splitting_coefficient_α_eV_Å": 0, "conduction_spin_splitting_meV": 0, "conduction_spin_splitting_coefficient_α_eV_Å": 0}, "ground_state": {"method": "r²SCAN", "program": "dft", "energy_above_hull_meV_per_atom": 38, "magnetic_order": "none"}, "notes_on_the_results": {"notes": ["Without the coupling, neither edge is a threefold level that lies clear of the other bands, so no split-off energy is given."]}, "run_times": {"this_property": ["r²SCAN+SOC single point with band energies (12 atoms, 40 k-points, with a search for the band edges over many further k-points): 22 s on 16 vCPUs (Intel Xeon)."]}}